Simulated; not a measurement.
{"formula": "CdS", "space_group": "P6_3mc", "property": "the elastic constants, and the bulk, shear and Young's moduli", "method": {"name": "small strains, starting from the crystal as relaxed in BLYP", "program": "our DFT code", "run_in": "BLYP", "as_run": ["Our DFT code strained the relaxed crystal, in BLYP."], "in_general": "The cell is strained slightly along each independent direction, its atoms are relaxed, and the elastic constants are read from the stresses, in the ground state's own method and magnetic order. The moduli are Hill's means for a dense polycrystal at 0 K. They say how a perfect crystal gives at first, and nothing of when it yields or breaks. Our DFT code, VASP or ABINIT gives the forces and stresses, and our own scripts fit the constants to them. Outside our DFT code they also relax the atoms, and they correct VASP's stress for its cutoff."}, "notes": ["Our DFT code strained the relaxed crystal, in BLYP."], "values": {"bulk_modulus_in_GPa": 46, "shear_modulus_in_GPa": 18, "Young's_modulus_in_GPa": 47}, "structure": {"cell": {"a": 4.272, "c": 6.968}, "sites": [["Cd", "2b", "1/3", "2/3", 0], ["S", "2b", "1/3", "2/3", 0.376]], "relaxed_in": "BLYP", "starting_structure": "a measured one from the Crystallography Open Database"}, "notes_on_the_results": {"notes": ["Elastic constants in GPa (atoms relaxed under strains of about 1%, x along a and y in the plane of a and b): C₁₁ = 71.3, C₁₂ = 37.2, C₁₃ = 29.9, C₃₃ = 79.7, C₄₄ = 15.3.", "A polycrystal, by Hill's mean: bulk modulus 46.3 GPa, shear modulus 17.6 GPa, Young's modulus 46.9 GPa, Poisson's ratio 0.33."]}, "run_times": {"this_calculation": ["Our DFT code, BLYP relaxation in a fixed cell for the elastic constants, 4 runs (4 atoms, 600 k-points): from 4 s (1 step) to 29 s (3 steps) on 4 vCPUs (Intel Xeon), summing to 61 s.", "Our DFT code, BLYP relaxation in a fixed cell for the elastic constants (4 atoms, 600 k-points, 3 steps): 11 s on 16 vCPUs (Intel Xeon).", "Together these used 7.0 vCPU-minutes."]}}